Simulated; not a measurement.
{"formula": "Ac2CdOsO8", "space_group": "P-1", "property": "band gap", "method": {"name": "HSE06, without phonons or spin–orbit coupling, but for the values that name the coupling", "program": "dft", "known_error": "In our tests on 13 compounds of Ru, Rh or Os without moments, to which it gave under 2.3 eV, HSE06's gap was always wider than the measured one, by 0.35 eV on average."}, "notes": ["The change that spin–orbit coupling makes to the gap is from HSE06 made self-consistent with it.", "Coordinates of k are in the reciprocal axes of the conventional cell."], "caution": "The crystal's structure or ground state is in some doubt; see the notes after the results.", "values": {"band_gap_eV": 1.85, "gap_type": "direct", "valence_top_at": "zone-boundary point k = (0, 0.5, −0.5)", "conduction_bottom_at": "zone-boundary point k = (0, 0.5, −0.5)", "least_direct_gap_eV": 1.85, "band_gap_with_spin_orbit_eV": 1.77, "least_direct_gap_with_spin_orbit_eV": 1.77}, "structure": {"cell": {"a": 4.29, "b": 5.504, "c": 7.36, "alpha": 94.51, "beta": 89.13, "gamma": 94.19}, "sites": [["Cd", "1a", 0, 0, 0], ["Ac", "2i", 0.308, 0.5086, 0.7547], ["Os", "1b", 0, 0, 0.5], ["O", "2i", 0.2212, 0.7846, 0.3539], ["O", "2i", 0.2385, 0.9626, 0.7042], ["O", "2i", 0.2277, 0.3371, 0.0559], ["O", "2i", 0.2594, 0.2691, 0.4434]], "relaxed_in": "r²SCAN", "starting_structure": "a calculated one from the Alexandria database"}, "ground_state": {"method": "r²SCAN", "program": "dft", "energy_above_hull_meV_per_atom": 29, "band_gap_eV": 1.18, "band_gap_with_spin_orbit_eV": 1.11, "magnetic_order": "none"}, "notes_on_the_results": {"notes": ["The remaining notes are on the crystal's structure and ground state.", "The crystal's relaxation moved far from the starting structure."]}, "run_times": {"this_property": ["HSE06 single point with band energies, 2 runs (12 atoms): 23 s (24 k-points, bands at 1 k-point) and 46 s (96 k-points, bands at 5 k-points) on 16 vCPUs (Intel Xeon).", "HSE06+SOC single point with band energies (12 atoms, 24 k-points, bands at 1 k-point): 8.2 min on 32 vCPUs (Intel Xeon).", "Together these used 4.7 vCPU-hours."]}}